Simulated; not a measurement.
{"formula": "RbI", "space_group": "Fm-3m", "property": "band gap", "method": {"name": "HSE06, without phonons or spin–orbit coupling, but for the values that name the coupling", "program": "dft", "known_error": "In our tests on ten ionic halides to which it gave 4 to 6 eV, HSE06 was 1.1 to 2.6 eV narrower than the measured band gap."}, "notes": ["The change that spin–orbit coupling makes to the gap is from HSE06 made self-consistent with it."], "structure": {"cell": {"a": 7.302}, "sites": [["Rb", "4a", 0, 0, 0], ["I", "4b", 0.5, 0.5, 0.5]], "relaxed_in": "r²SCAN+rVV10", "starting_structure": "a measured one from the Crystallography Open Database"}, "values": {"band_gap_eV": 4.93, "gap_type": "direct", "valence_top_at": "Γ", "conduction_bottom_at": "Γ", "least_direct_gap_eV": 4.93, "band_gap_with_spin_orbit_eV": 4.59, "least_direct_gap_with_spin_orbit_eV": 4.59}, "measured": ["The measured band gap is 6.2 eV, at 300 K, taken here to be of the form with space group Fm-3m (quoted by Mishra and Makov, Materials, 2022).", "The measured optical gap is 5.7 eV, at an unstated temperature, from the lowest absorption peak, taken here to be of the form with space group Fm-3m (quoted by Onishi and Fu, arXiv:2406.06783, 2024).", "A measured gap includes the effects of vibrations and of spin–orbit coupling, which usually narrow it, and an optical one is lower again by the exciton's binding. Where the gap is indirect, a value that isn't said to be direct or indirect may be the lowest direct gap.", "A measured optical gap includes the effect of vibrations, which usually narrow it, by as much as 1 eV in the widest gaps. The exciton's binding lowers it too, and only some calculations include that. It can lie above a calculated one where the gap is indirect or forbidden, or where it is read from a Tauc plot, which depends on the kind of transition that is assumed.", "Measured: band gap 6.1 eV (rocksalt)."], "ground_state": {"method": "r²SCAN+rVV10", "program": "dft", "energy_above_hull_meV_per_atom": 0, "band_gap_eV": 4.43, "band_gap_with_spin_orbit_eV": 4.12, "magnetic_order": "none"}, "notes_on_the_results": {"notes": ["The paper that quotes that gap has it only as the heading of a column, which also lists two silver halides' gaps at about the values that optical absorption gives at 4.2 K (Joesten, thesis, 1966)."]}, "run_times": {"this_property": ["HSE06 single point (2 atoms, 4×4×4 k-mesh): 7 s on 16 vCPUs (AMD EPYC 9R45).", "HSE06+SOC single point (2 atoms, 4×4×4 k-mesh): 8 s on 16 vCPUs (Intel Xeon).", "Together these used 4.0 vCPU-minutes."]}}